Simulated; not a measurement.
{"formula": "Sr3IrO6", "space_group": "R-3", "property": "barrier to an ion's migration", "of": {"ion": "O", "charge": -2, "mechanism": "vacancy", "path": "the easiest that leads in all three directions"}, "method": {"name": "r²SCAN in a supercell, on paths from nudged elastic bands in the learned potential PET-OMat", "program": "The DFT code, with UPET 0.3.1 and ASE 3.30 for the paths", "known_error": ""}, "notes": ["The barrier is the least energy, above the lowest form of one isolated vacancy, at which the hops that were found join into one network in three directions. The energy to make the vacancy, its binding to other defects, and zero-point motion are left out.", "The supercell has 60 atoms and repeats every 9.8 Å, with the crystal's lattice held. The vacancy is made by removing O²⁻, against a uniform background charge, so no polaron goes with it.", "The potential's own figures and the hops' lengths come from structures that the learned potential PET-OMat relaxed and DFT didn't. The potential was trained on PBE, and has no notion of charge.", "An element's sites are numbered in the order in which the structure lists them.", "The search follows a limited number of forms and hops, and can miss a lower path.", "Fixed settings of the search for hops, unless a run says otherwise: BFGS relaxes the defect's forms to 0.015 eV/Å or for 150 steps, whichever comes first. Each hop is first relaxed halfway along, in up to 5 of the roomiest ways past the atoms in between. Only hops that may bear on a barrier, and a few more, get a band, by one of those ways. Another way gets one only if its middle lies below that band's top, so a lower way can be missed. A band starts with 5 to 9 images between its ends, and has springs of 1 eV/Å² and the improved tangent. FIRE moves it to 0.3 eV/Å or for 25 steps, and then, with its top image climbing and looser limits for the others, to 0.04 eV/Å or for 80 steps. A band that passes a resting place is split there. A top image that hasn't settled is then moved on its own, by BFGS. A hop is given up if its ends relax to other places, if over 0.12 eV/Å is left on its top image, or if an atom jumps over 2.2 Å between images. In a larger cell BFGS relaxes each form and saddle to 0.01 eV/Å or for 110 steps, with a saddle kept from moving along its unstable mode, or along its band if none is found. It counts as lost there if its fastest atom's distance to one of its 4 nearest neighbours changes by over 0.3 Å. Any band still running 120 minutes into the search is stopped, and so is any relaxation at 180 minutes.", "Fixed settings of the denser bands in PET-OMat: up to 12 hops that still have no saddle, and may decide the easiest path or the barrier that was asked for, get such bands from two starts, and keep the lower. Those have 7 to 35 images between their ends, whatever number the run has set, and springs of 5 eV/Å². FIRE moves them whole for up to 250 steps, and only then do their top images climb, by BFGS. They are given up 220 minutes into the search, and in this potential the search's other two limits on time are 180 minutes longer than usual.", "Fixed settings of DFT's correction of a hop: it takes up to 10 quasi-Newton steps, which start from the potential's force constants and move no atom over 0.2 Å. They end once the next is predicted to change the energy by under 0.02 eV, or 0.06 after the last that is allowed, and that change is added. A saddle whose first forces reach 0.15 eV/Å (rms) is also tested by a step off it, if any step is left.", "The values leave out spin–orbit coupling.", "The remaining notes are on the crystal's structure and ground state.", "With spin–orbit coupling a gap in r²SCAN is usually too narrow, so it needn't be nearer the real one than the gap without.", "The magnetic orders were compared without spin–orbit coupling, which is strong on Ir, and can change which is lowest.", "r²SCAN can choose the wrong magnetic order, or give one to a crystal that really has none."], "caution": "Some of these results are doubtful; see the notes after them.", "structure": {"cell": {"a": 9.841, "c": 11.389}, "sites": [["Sr", "18f", 0.0409, 0.27, 0.2039], ["Ir", "3a", 0, 0, 0], ["Ir", "3b", 0, 0, 0.5], ["O", "18f", 0.0261, 0.1724, 0.9014], ["O", "18f", 0.0255, 0.1768, 0.4059]], "relaxed_in": "r²SCAN", "starting_structure": "a calculated one from the Alexandria database"}, "values": {"barrier_in_all_three_directions_eV": 1.97, "hops_calculated_in_DFT": [{"between": "O2 and O2", "length_Å": 3.37, "saddle_above_the_lowest_form_eV": 1.97}, {"between": "O2 and O1", "length_Å": 3.48, "saddle_above_the_lowest_form_eV": 2.33}, {"between": "O2 and the split form on O1/O1", "atoms_move_in_step": false, "atoms_move_by_Å": [3.48, 1.61], "saddle_above_the_lowest_form_eV": 2.33}, {"between": "O2 and the split form on O1/O1", "atoms_move_by_Å": [3.48, 1.4], "saddle_above_the_lowest_form_eV": 2.33}, {"between": "O2 and O1", "length_Å": 3.54, "saddle_above_the_lowest_form_eV": 2.5}, {"between": "O2 and the split form on O1/O1", "atoms_move_in_step": false, "atoms_move_by_Å": [3.54, 1.4], "saddle_above_the_lowest_form_eV": 2.5}, {"between": "O2 and the split form on O1/O1", "atoms_move_in_step": false, "atoms_move_by_Å": [3.54, 1.61], "saddle_above_the_lowest_form_eV": 2.5}], "energy_above_the_lowest_form_eV": {"O2": 0.0, "O1": 0.57, "the split form on O1/O1": 0.75}, "neighbours_of_the_moving_ion": {"at_the_limiting_saddle": "2 Sr at 2.27 to 2.30 Å, 2 more Sr at 2.69 to 2.83 Å and 1 Ir at 3.17 Å", "nearest_other_atom_there": "O at 2.87 Å", "nearest_Sr_there_had_they_not_moved": "2.06 to 2.21 Å", "nearest_Sr_when_it_is_on_its_lattice_site": "3 at 2.45 to 2.57 Å"}, "by_the_learned_potential_alone": {"barrier_in_all_three_directions_without_size_correction_eV": 1.92, "energies_along_the_limiting_hop_without_size_correction_eV": [0.01, 0.43, 1.3, 1.78, 1.92, 1.64, 0.81, 0.2, 0.01], "limiting_hop_bows_by_Å": 0.9}}, "ground_state": {"method": "r²SCAN", "program": "dft", "energy_above_hull_meV_per_atom": 38, "magnetic_order": "ferrimagnetic"}, "notes_on_the_results": {"notes": ["As the potential relaxes it in this supercell, without DFT, the vacancy is lowest at O2. It is 0.31 eV higher when split, with one O between two empty sites, O1 and O1, that lie 2.75 Å apart (that O has 1 Ir at 1.89 Å and 4 Sr at 2.72 to 2.96 Å); and 0.41 eV higher at O1.", "The path also needs 1 other kind of hop, with a lower saddle, which this calculation left to the potential.", "The barrier isn't corrected for the strain between the defect and its periodic copies, which is often worth 0.1 eV. The potential's correction, from a cell of 180 atoms (15.1 Å), wasn't applied, since the potential misses r²SCAN's energy for a form or saddle here by over 0.2 eV. With the larger cell's energies, the potential's own barrier would go from 1.92 to 2.02 eV. No elastic band was run there, and its forms and saddles were only relaxed again, so one of them may have turned into another.", "The supercell's net moment is 0.0 μB with the vacancy at rest, and 0.0 at the saddle. Each was started from one pattern of spins, and other states of the spins or orbitals, which weren't searched, could shift the barrier.", "On the potential's vacancy and saddle, r²SCAN found forces of 0.37 eV/Å (rms). Relaxing them in r²SCAN moved atoms by up to 0.19 Å. That took 2 steps for the vacancy and 2 steps for the saddle.", "Of 40 candidate hops, the potential has a finished band for 28. The search dropped 1 of the 40 beforehand, for lying over about 8 eV halfway or for sliding to another resting place. With no correction for the cell's size, it has the limiting hop's top at 1.92 eV. The lowest hops that this calculation left to the potential are one from O2 to O2, of 2.82 Å in the ab plane, with its top at 0.39 eV; one from O2 to O2, of 2.69 Å, at 0.43 eV; one from O1 to the split form on O1/O1, of 1.40 Å, at 0.43 eV. Those with no finished band include one from O1 to the split form on O1/O1, in which 2 atoms move, by 3.37 and 1.61 Å, whose roughly relaxed middle lies at 2.54 eV.", "The easiest path takes 1.97 eV, by a calculation that rests partly on structures which only the potential relaxed.", "To the potential this lattice is squeezed, with a mean pressure of 2.9 GPa, which can shift its own values. PET-OMat takes no spins as input, and learned mostly from parallel ones.", "In the supercell the potential has 1.92 eV for the saddle that limits its own easiest path, and on the same structures, with no atom moved, a second potential, MACE-MPA-0, has 1.75 eV.", "The remaining notes are on the crystal's structure and ground state.", "The crystal lies 38 meV per atom above another structure of this formula, one built by analogy with a form of Sr₃WO₆, in space group P1.", "Its opposed Ir moments are equal, as in an antiferromagnet, and it counts as ferrimagnetic only because no symmetry relates their sites.", "Without a U, the gap in r²SCAN of a compound with moments on an open d shell can be several times too narrow."]}, "run_times": {"this_property": ["The learned potential PET-OMat, relaxations and nudged elastic bands for a vacancy's hops, then single points of the smaller cell in MACE-MPA-0 (59 atoms, at least 28 paths, minima and saddles relaxed again with 179 atoms): 70 min on 16 vCPUs (AMD EPYC).", "The learned potential PET-OMat, finite-difference Hessian to precondition DFT's steps, 10 runs (59 atoms): 22 to 47 s each on 4 vCPUs, summing to 5.8 min.", "r²SCAN single point, 58 runs (59 atoms, 9 k-points, spin-polarised, charged cell): 20 to 56 s each on 16 vCPUs, summing to 34 min.", "Together these used 28 vCPU-hours."]}}